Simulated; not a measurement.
{"material": "amorphous Hf₅₉Al₃₄Ti₇ oxide", "family": "amorphous high-κ oxides", "design": {"base": "Hf", "second": "Al", "second_percent": 34, "third": "Ti", "third_percent": 7, "fourth": null, "fourth_percent": 0, "nitrogen": 0}, "nominal_atomic_percent": {"Al": 12.01, "Hf": 20.85, "O": 64.66, "Ti": 2.47}, "method": "One cell of this glass, which learned potentials quenched from the melt and DFT then relaxed. One cell's values scatter about the glass's. Springs kept the hot anions from pairing. So fast a quench leaves more disorder than a real glass has, and the composition may really crystallise or unmix. VASP then calculated the cells in r²SCAN+rVV10 at one k-point, without spin. A cell counts as relaxed if no force is over 0.15 eV/Å. A learned potential proposes how the ions follow a strain or a field, and directions in which it slides are pinned. That can leave one cell's modulus a fifth too high. The moduli are Voigt's averages, an upper bound. Neighbours are counted within 1.32 times the cation's usual distance to its three nearest anions, and their means are over the cations. The mean bond length averages each kind of bond's median. The formation energy is from the elements' crystals and molecules, whose runs had their own cutoff and k-meshes, with no correction. The electrons' responses are plain r²SCAN's. The spectrum is of independent electrons on a finer mesh, with the empty bands raised by HSE06's shift. Tauc's line is fitted where α is 30,000 to 200,000 per cm, and no gap is given where it ends well below the cells' lowest transitions. The index is at 633 nm, from ε∞ in a finite field, with that spectrum's dispersion.", "check_against_measurements": {"summary": "Against measurements on dense films and bulk glasses of oxides and oxynitrides, this method's mean error, and its root-mean-square error in a change, were: density 1% low and 5% (45 cases); Young's modulus 18% low and 21% (29 cases); index 1% high and 3% (34 cases); dielectric constant κ 3% low and 37% (76 cases); Tauc gap 13% low and 23% (31 cases, and 1 with no value). Over amorphous materials of all sorts, they were 1% high and 2% for 50 bond lengths, and 1% high and 13% for 53 coordination numbers. No formation energy or thermal conductivity was compared.", "properties": {"density": {"bar": "met", "least_change_taken_as_resolved": "12%"}, "Young's modulus": {"bar": "missed, with an error in a change of 21% (23% among films), against a bar of 11% and 64% for predicting no change", "least_change_taken_as_resolved": "26%"}, "refractive index": {"bar": "missed, with an error in a change of 4.1% among films, against a bar of 3.5% and 19% for predicting no change", "least_change_taken_as_resolved": "7%"}, "dielectric constant κ": {"bar": "missed, with an error in a change of 37% (45% among films), against a bar of 15% and 90% for predicting no change", "least_change_taken_as_resolved": "57%"}, "Tauc gap": {"bar": "missed, with an error in a change of 23%, against a bar of 9% and 39% for predicting no change", "least_change_taken_as_resolved": "26%"}, "mean bond length": {"bar": "missed, with an error in a change of 2.7% among films, against a bar of 2% and 22% for predicting no change", "least_change_taken_as_resolved": "4%"}, "mean coordination number": {"bar": "missed, with an error in a change of 13% (15% among films), against a bar of 10% and 69% for predicting no change", "least_change_taken_as_resolved": "17%"}}}, "atoms_in_the_cell": {"Al": 12, "Hf": 21, "O": 66, "Ti": 3}, "density_g_per_cm3": 7.326, "youngs_modulus_gpa": 158.503, "mean_coordination": 5.944, "mean_bond_length_angstrom": 2.025, "formation_energy_ev_per_atom": -3.537, "bulk_modulus_gpa": 147.47, "shear_modulus_gpa": 60.0, "failures": [], "structure_from_the_learned_potential": {"cubic_cell_side_angstrom": 10.631, "positions_angstrom": {"Al": [[8.569, 8.516, 0.521], [1.93, 0.965, 8.625], [7.269, 4.201, 2.162], [6.985, 10.38, 7.15], [0.009, 10.22, 2.47], [3.188, 7.711, 3.445], [5.904, 7.443, 1.922], [6.997, 5.757, 10.412], [3.696, 0.459, 4.04], [9.904, 3.805, 3.964], [8.78, 1.585, 1.872], [1.397, 5.219, 1.834]], "Hf": [[5.136, 1.731, 1.61], [7.353, 6.473, 4.518], [2.865, 6.384, 6.287], [4.361, 4.302, 4.078], [7.385, 3.018, 9.15], [6.908, 0.164, 10.156], [10.606, 6.512, 4.806], [9.268, 9.621, 5.199], [6.896, 9.972, 3.253], [8.455, 7.105, 8.147], [0.629, 1.487, 5.6], [3.887, 6.478, 9.768], [4.552, 2.152, 6.717], [1.819, 2.4, 2.057], [10.153, 9.83, 8.125], [0.728, 6.227, 9.363], [4.343, 9.226, 8.088], [3.359, 9.525, 0.569], [5.757, 5.251, 7.139], [3.007, 3.543, 9.796], [10.509, 2.514, 10.141]], "O": [[0.482, 10.2, 4.262], [8.409, 9.066, 7.268], [2.536, 5.347, 0.176], [7.469, 1.056, 8.337], [2.016, 7.885, 10.382], [5.734, 3.477, 2.668], [8.118, 7.092, 10.192], [5.532, 6.368, 0.469], [4.437, 8.376, 9.903], [0.607, 3.699, 1.105], [9.68, 0.521, 6.434], [1.93, 6.919, 2.372], [9.335, 3.217, 8.527], [7.226, 6.719, 6.575], [4.21, 2.407, 4.756], [7.486, 4.237, 0.408], [2.551, 0.715, 5.377], [0.093, 8.538, 6.258], [7.043, 8.787, 1.379], [7.149, 0.85, 1.695], [10.297, 7.985, 8.955], [6.268, 8.053, 3.663], [0.161, 0.744, 9.176], [6.011, 2.073, 10.29], [3.352, 2.133, 8.268], [4.533, 4.677, 9.041], [1.027, 5.364, 6.148], [0.99, 4.141, 9.109], [1.376, 10.439, 7.236], [1.589, 9.605, 1.699], [1.116, 2.458, 7.282], [2.658, 4.161, 2.853], [10.548, 1.17, 1.621], [5.364, 0.508, 3.441], [2.358, 6.39, 8.272], [3.207, 0.956, 2.383], [1.858, 1.878, 10.349], [6.283, 9.487, 8.611], [7.175, 5.264, 8.699], [6.11, 4.95, 5.074], [5.026, 10.59, 0.553], [8.682, 9.823, 10.006], [7.272, 10.162, 5.311], [9.949, 3.182, 5.705], [9.894, 8.719, 1.664], [8.9, 10.617, 3.25], [8.646, 1.974, 0.061], [3.249, 9.356, 4.164], [9.865, 5.732, 7.944], [0.115, 6.252, 0.67], [0.661, 2.482, 3.779], [5.142, 0.239, 6.87], [3.898, 4.564, 6.278], [1.78, 7.499, 4.781], [8.943, 5.237, 4.748], [4.206, 8.149, 1.966], [7.066, 5.938, 2.511], [4.735, 6.939, 7.707], [3.026, 10.278, 9.232], [0.252, 5.218, 3.299], [3.722, 2.954, 0.886], [6.125, 3.18, 7.403], [3.918, 6.334, 4.342], [3.115, 8.473, 6.657], [9.018, 7.776, 4.348], [8.633, 3.166, 2.793]], "Ti": [[10.599, 3.927, 7.266], [1.868, 9.386, 5.624], [0.926, 7.862, 1.199]]}}, "structure_relaxed_by_dft": {"cubic_cell_side_angstrom": 10.611, "positions_angstrom": {"Al": [[8.556, 8.494, 0.528], [1.92, 0.966, 8.608], [7.269, 4.186, 2.162], [6.961, 10.366, 7.13], [0.012, 10.206, 2.47], [3.19, 7.702, 3.442], [5.891, 7.425, 1.919], [7.0, 5.741, 10.402], [3.688, 0.474, 4.038], [9.901, 3.807, 3.958], [8.764, 1.57, 1.881], [1.395, 5.215, 1.846]], "Hf": [[5.124, 1.725, 1.599], [7.329, 6.47, 4.512], [2.862, 6.359, 6.275], [4.361, 4.29, 4.052], [7.355, 3.013, 9.123], [6.908, 0.168, 10.143], [10.568, 6.516, 4.844], [9.242, 9.61, 5.189], [6.877, 9.954, 3.246], [8.434, 7.095, 8.136], [0.629, 1.488, 5.59], [3.884, 6.469, 9.748], [4.52, 2.165, 6.689], [1.825, 2.397, 2.033], [10.109, 9.823, 8.125], [0.728, 6.223, 9.349], [4.339, 9.207, 8.069], [3.351, 9.526, 0.565], [5.751, 5.237, 7.122], [3.001, 3.54, 9.772], [10.475, 2.511, 10.129]], "O": [[0.477, 10.182, 4.262], [8.388, 9.052, 7.244], [2.531, 5.338, 0.173], [7.461, 1.054, 8.317], [2.016, 7.871, 10.361], [5.73, 3.466, 2.652], [8.127, 7.066, 10.188], [5.53, 6.361, 0.459], [4.425, 8.367, 9.881], [0.61, 3.702, 1.101], [9.661, 0.524, 6.428], [1.946, 6.909, 2.363], [9.308, 3.224, 8.517], [7.214, 6.705, 6.561], [4.209, 2.388, 4.713], [7.476, 4.214, 0.408], [2.556, 0.723, 5.391], [0.082, 8.494, 6.231], [7.028, 8.774, 1.372], [7.133, 0.843, 1.693], [10.28, 7.967, 8.929], [6.244, 8.041, 3.658], [0.156, 0.752, 9.165], [5.991, 2.069, 10.272], [3.34, 2.128, 8.251], [4.531, 4.663, 9.01], [1.038, 5.341, 6.151], [0.984, 4.136, 9.094], [1.357, 10.409, 7.225], [1.582, 9.589, 1.701], [1.111, 2.438, 7.285], [2.663, 4.158, 2.845], [10.533, 1.17, 1.608], [5.342, 0.497, 3.416], [2.361, 6.36, 8.258], [3.196, 0.934, 2.359], [1.853, 1.872, 10.335], [6.278, 9.466, 8.591], [7.161, 5.264, 8.687], [6.103, 4.931, 5.06], [5.03, 10.566, 0.538], [8.681, 9.791, 9.982], [7.244, 10.157, 5.3], [9.94, 3.182, 5.7], [9.873, 8.713, 1.669], [8.885, 0.001, 3.24], [8.613, 1.943, 0.058], [3.23, 9.346, 4.16], [9.843, 5.728, 7.906], [0.117, 6.243, 0.681], [0.668, 2.479, 3.771], [5.124, 0.249, 6.856], [3.892, 4.526, 6.258], [1.778, 7.475, 4.769], [8.925, 5.231, 4.733], [4.201, 8.137, 1.956], [7.049, 5.923, 2.505], [4.732, 6.928, 7.688], [3.023, 10.269, 9.21], [0.272, 5.218, 3.317], [3.706, 2.953, 0.89], [6.11, 3.167, 7.378], [3.928, 6.324, 4.337], [3.093, 8.448, 6.658], [8.984, 7.769, 4.341], [8.63, 3.158, 2.791]], "Ti": [[10.583, 3.923, 7.263], [1.859, 9.357, 5.618], [0.926, 7.851, 1.204]]}}, "run_times": ["melt and quench on the learned potential PET-MAD-S 1.6 (with VASP's single points, to correct its pressure), 6 runs (99 to 102 atoms): 5,761 to 7,448 s each on 4 vCPUs (AMD EPYC).", "r²SCAN+rVV10 relaxation in VASP, 6 runs (99 to 102 atoms): 342 to 1,241 s each on 16 vCPUs (AMD EPYC).", "r²SCAN response to a field in VASP, 4 runs (99 to 102 atoms): 901 to 1,968 s each on 16 vCPUs (AMD EPYC).", "r²SCAN+rVV10 force constants in VASP, 4 runs (99 to 102 atoms): 643 to 770 s each on 16 vCPUs (AMD EPYC, Intel Xeon).", "r²SCAN+rVV10 elastic constants in VASP, 6 runs (99 to 102 atoms): 776 to 1,648 s each on 16 vCPUs (AMD EPYC, Intel Xeon).", "HSE06 levels in VASP, 4 runs (99 to 102 atoms): 132 to 260 s each on 16 vCPUs (AMD EPYC, Intel Xeon).", "r²SCAN optical spectrum in VASP, 4 runs (99 to 102 atoms): 595 to 1,193 s each on 16 vCPUs (AMD EPYC, Intel Xeon)."]}